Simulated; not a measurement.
{"formula": "ZnInAlO4", "space_group": "Cmcm", "property": "Seebeck coefficient against doping and temperature", "of": {"carriers": "holes"}, "method": {"name": "Boltzmann equation at a constant relaxation time, on r²SCAN's bands with spin–orbit coupling", "program": "The DFT code and BoltzTraP2 26.3.1"}, "notes": ["BoltzTraP2 interpolated the bands from 195 k-points that symmetry leaves distinct, and misses further points near the edges by about 1 meV.", "Each mass is that of one parabolic band with as many holes and the same conductivity or Seebeck coefficient.", "While one sign of carrier conducts, the coefficient depends on how the relaxation time changes with energy, and not on its length. The second set of values has scattering in proportion to the density of states, which in doped crystals missed measurements by more, nearly always falling short, and sometimes had the wrong sign.", "Doping only moves the Fermi level in the static crystal's bands, which is crude at 10²¹ per cm³. Phonon drag and polarons are left out, and whether the crystal can be so doped or so heated isn't calculated.", "The remaining notes are on the crystal's structure and ground state.", "The gap of an oxide of Zn, Cd, In or tetravalent Sn in r²SCAN is often half the real one."], "caution": "Some of these results are doubtful; see the notes after them.", "values": {"net_doping_per_cm3": [1e+18, 1e+19, 1e+20, 1e+21], "seebeck_coefficient_microvolt_per_K": {"300 K": [616, 418, 228, 89], "600 K": [722, 524, 328, 154], "900 K": [780, 582, 385, 198]}, "seebeck_coefficient_with_scattering_by_density_of_states_microvolt_per_K": {"300 K": [552, 355, 169, 40], "600 K": [650, 452, 258, 97], "900 K": [713, 515, 319, 143]}, "seebeck_coefficient_by_axis_microvolt_per_K": {"a": {"300 K": [620, 422, 233, 94], "600 K": [730, 532, 337, 163], "900 K": [790, 592, 394, 207]}, "b": {"300 K": [594, 397, 204, 37], "600 K": [663, 465, 268, 76], "900 K": [704, 506, 308, 115]}, "c": {"300 K": [610, 413, 223, 81], "600 K": [706, 508, 312, 134], "900 K": [752, 554, 356, 166]}}, "conductivity_over_relaxation_time_1e18_per_ohm_m_s": {"300 K": [0.015, 0.15, 1.5, 13], "600 K": [0.013, 0.13, 1.3, 12], "900 K": [0.012, 0.12, 1.2, 11]}, "conductivity_over_relaxation_time_by_axis_1e18_per_ohm_m_s": {"a": {"300 K": [0.033, 0.33, 3.2, 31], "600 K": [0.031, 0.31, 3.1, 30], "900 K": [0.029, 0.29, 2.9, 28]}, "b": {"300 K": [0.0043, 0.043, 0.41, 2.5], "600 K": [0.0028, 0.028, 0.27, 1.8], "900 K": [0.0019, 0.019, 0.18, 1.3]}, "c": {"300 K": [0.0078, 0.077, 0.76, 6.2], "600 K": [0.0064, 0.064, 0.63, 5.5], "900 K": [0.0053, 0.053, 0.52, 4.6]}}, "fermi_level_below_the_valence_band_top_eV": {"300 K": [-0.12, -0.06, 0.01, 0.12], "600 K": [-0.3, -0.18, -0.06, 0.1], "900 K": [-0.51, -0.33, -0.15, 0.06]}, "conductivity_mass_in_electron_masses": {"300 K": [1.9, 1.9, 1.9, 2.2], "600 K": [2.1, 2.1, 2.1, 2.3], "900 K": [2.3, 2.3, 2.3, 2.5]}, "seebeck_mass_in_electron_masses": {"300 K": [2.6, 2.6, 2.6, 3.1], "600 K": [2.9, 2.9, 3.0, 3.2], "900 K": [3.1, 3.1, 3.1, 3.1]}, "highest_power_factor_over_relaxation_time_1e10_W_per_m_K2_s": {"300 K": 10, "600 K": 29, "900 K": 45}, "doping_at_that_power_factor_per_cm3": {"300 K": 1e+21, "600 K": 1e+21, "900 K": 1e+21}, "seebeck_coefficient_at_that_power_factor_microvolt_per_K": {"300 K": 89, "600 K": 154, "900 K": 198}, "with_a_coefficient_of_at_least_100_microvolt_per_K": {"highest_power_factor_over_relaxation_time_1e10_W_per_m_K2_s": {"300 K": 10}, "doping_at_that_power_factor_per_cm3": {"300 K": 7e+20}, "seebeck_coefficient_at_that_power_factor_microvolt_per_K": {"300 K": 102}}, "gap_of_these_bands_eV": 2.23}, "structure": {"cell": {"a": 5.771, "b": 8.797, "c": 6.348}, "sites": [["Zn", "4c", 0, 0.3353, 0.25], ["In", "4a", 0, 0, 0], ["Al", "4c", 0, 0.6494, 0.25], ["O", "8f", 0, 0.2409, 0.5213], ["O", "8g", 0.2355, 0.5143, 0.25]], "relaxed_in": "r²SCAN", "starting_structure": "a calculated one from the Alexandria database"}, "ground_state": {"method": "r²SCAN", "program": "dft", "energy_above_hull_meV_per_atom": 92, "magnetic_order": "none"}, "notes_on_the_results": {"notes": ["The bands have a gap of 2.23 eV, against a gap of 2.22 eV without spin–orbit coupling.", "Within 0.3 eV of their top, the valence bands have maxima at the zone-boundary point k = (0, 1, 0) (one valley). Here k is in the reciprocal axes of the conventional cell. Valleys with a barrier of under 15 meV between them count as one.", "The values without an axis are for grains of all orientations side by side. It can conduct under 5% as well along b as it does at best, so the coefficient there is of little use.", "The highest power factor is sought among the dopings of 10¹⁷ to 10²¹ per cm³ that give the coefficient the carriers' own sign, and leave the Fermi level within 0.5 eV of the gap. At 300, 600 and 900 K it is still rising at one of those limits. At 300 K its coefficient is under 100 μV/K in size, so the carriers' own conduction of heat would leave a poor thermoelectric."], "on_the_method": {"known_error": "In our only tests with gaps over 1 eV in r²SCAN, on three oxides and TiCoSb, whose gaps reach 2.2 eV, it fell short of all 14 measured coefficients, typically by a third."}}, "run_times": {"this_property": ["r²SCAN+SOC single point with band energies, 3 runs (14 atoms, 60 k-points): from 9 s (bands at 29 k-points) to 22 s (bands at 154 k-points) on 16 vCPUs (AMD EPYC), summing to 44 s.", "BoltzTraP2, band interpolation and Boltzmann transport (14 atoms, 7 bands, 195 irreducible k-points): 5 s on 4 vCPUs (AMD EPYC).", "BoltzTraP2, band interpolation and search for valleys (14 atoms, 7 bands, 195 irreducible k-points): 2 s on 4 vCPUs (AMD EPYC).", "Together these used 12 vCPU-minutes."]}}